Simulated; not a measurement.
{"formula": "C22H26O4", "space_group": "P-1", "property": "orbital make-up of the electronic states", "method": {"name": "r²SCAN+rVV10, with Löwdin's projections of the states", "program": "our DFT code", "known_error": "In our tests on 61 crystals, our DFT code and VASP agreed within 0.05 eV on a centre and 1 point on a share nine times in ten, but another choice of orbitals often changes a share by 10 to 60% of itself, and typically moves a centre by 0.1 eV, or by 0.3 for an early metal's d and 0.7 for a metal's p."}, "notes": ["Our DFT code projects the states on free atoms' orbitals, made orthogonal by Löwdin's method, and our own script averages over energy, so counts and shares are approximate.", "A shell's centre is the mean energy of the middle 80% of its filled states, over all its element's atoms, and its marks are the means around their 10% and 90% points. Its count includes its share of the bonds, so a formally empty shell has one too.", "What a shell has below the lowest energy that is counted, as in the 2s bands of N, O and F, is left out, so its count can be short.", "Energies are from the valence-band top, and states are counted down to −12 eV. A shell may have gaps between its marks, so its centre is a mean and needn't be a level. Weight in a distant band can pull a mark far out, and the centre too.", "The shares of the highest filled and the lowest empty state are means over any states that are degenerate with them. Those within 0.3 eV can differ, since a flatter band nearby can outweigh that state.", "The rest of the states lies in shells that aren't named, such as most elements' outer s, or in no orbital, as between the atoms.", "The remaining notes are on the crystal's structure and ground state.", "In a crystal of molecules, the gap in r²SCAN+rVV10 was typically 35 to 45% narrower than by G₀W₀ in our tests."], "structure": {"cell": {"a": 5.36, "b": 8.087, "c": 11.856, "alpha": 71.17, "beta": 89.95, "gamma": 72.01}, "sites": [["C", "2i", 0.0135, 0.3966, 0.2154], ["C", "2i", 0.0863, 0.7261, 0.6944], ["C", "2i", 0.1502, 0.5024, 0.2332], ["C", "2i", 0.206, 0.1548, 0.6484], ["C", "2i", 0.2223, 0.8238, 0.7241], ["C", "2i", 0.2381, 0.6191, 0.1309], ["C", "2i", 0.3237, 0.044, 0.0798], ["C", "2i", 0.3249, 0.9611, 0.6396], ["C", "2i", 0.352, 0.2846, 0.581], ["C", "2i", 0.4048, 0.1819, 1.0012], ["C", "2i", 0.4187, 0.8647, 0.0782], ["H", "2i", 0.0253, 0.5967, 0.8762], ["H", "2i", -0.0034, 0.21, 0.6137], ["H", "2i", 0.0483, 0.7409, 0.6007], ["H", "2i", 0.185, 0.0747, 0.1426], ["H", "2i", 0.1933, 0.5088, 0.3206], ["H", "2i", 0.2125, 0.1443, 0.7428], ["H", "2i", 0.2582, 0.8031, 0.819], ["H", "2i", 0.2597, 0.4247, 0.5825], ["H", "2i", 0.2903, 0.9662, 0.5473], ["H", "2i", 0.3318, 0.3221, 1.0018], ["H", "2i", 0.3585, 0.2911, 0.4876], ["H", "2i", 0.4447, 0.7637, 0.3777], ["H", "2i", 0.4604, 0.0827, 0.3381], ["O", "2i", 0.2233, 0.621, 0.0284], ["O", "2i", 0.339, 0.734, 0.1649]], "relaxed_in": "r²SCAN+rVV10", "starting_structure": "a measured one from the Crystallography Open Database"}, "values": {"filled_shells": {"C 2p": {"electrons_per_atom": 2.8, "centre_eV": -4.63, "lower_mark_eV": -8.8, "upper_mark_eV": -1.2}, "H 1s": {"electrons_per_atom": 0.7, "centre_eV": -5.12, "lower_mark_eV": -9.5, "upper_mark_eV": -2.6}, "O 2p": {"electrons_per_atom": 4.4, "centre_eV": -3.98, "lower_mark_eV": -8.0, "upper_mark_eV": -1.0}}, "shares_within_0.3_eV_of_the_valence_band_top_percent": {"C 2p": 84, "O 2p": 13, "H 1s": 1, "the rest": 2}, "shares_within_0.3_eV_of_the_conduction_band_bottom_percent": {"C 2p": 82, "O 2p": 12, "H 1s": 2, "the rest": 4}, "shares_of_the_highest_filled_state_percent": {"C 2p": 89, "O 2p": 8, "H 1s": 2, "the rest": 1}, "shares_of_the_lowest_empty_state_percent": {"C 2p": 83, "O 2p": 12, "H 1s": 2, "the rest": 4}}, "ground_state": {"method": "r²SCAN+rVV10", "program": "our DFT code", "energy_above_hull_meV_per_atom": 177, "magnetic_order": "none"}, "notes_on_the_results": {"notes": ["The remaining notes are on the crystal's structure and ground state.", "Its volume ends 7% smaller than in the measured structure from which it began. The calculation leaves out thermal and zero-point expansion."]}, "run_times": {"this_property": ["Our DFT code, r²SCAN+rVV10 single point with density of states (52 atoms, 60 k-points, 440-point k-mesh for the density of states): 93 s on 16 vCPUs (AMD EPYC)."]}}